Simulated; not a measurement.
{"formula": "TlCoPuS3", "space_group": "P2_1/m", "property": "magnetic ground state among collinear orders", "method": {"name": "r²SCAN", "program": "dft", "known_error": "On compounds of Ce, Yb and the actinides in our tests, it told rightly whether a magnet has a net moment or is an antiferromagnet in 29 of 41, and gave moments to 30 of 43 that have no magnetic order."}, "notes": ["The moments are spins alone, and a site's is that within a sphere whose radius is about 0.4 of its atom's shortest bond.", "A label such as S2 counts that element's sites, in the structure's order.", "The values with spin–orbit coupling rest on a further run, with no atom moved and the spins started along c. All the others leave it out. A small change in an actinide's spin doesn't show that the coupling matters little.", "A partly filled 5f shell has several states in r²SCAN, and a calculation can end in one that is up to 0.1 eV per atom above the lowest, with another gap and another ranking of the magnetic orders.", "The moments on plutonium are the spins alone, without the orbital moment, which opposes the spin and is usually as large or larger. The real moments on plutonium, and their order, may be quite different, or they may vanish. With five 5f electrons plutonium's real moment is about 1 μB at most, and with six it is zero, so a larger spin here doesn't mean a larger real moment.", "The fillings of the 5f orbitals in these states weren't compared, so some of the difference between them may not be a coupling of the spins.", "r²SCAN puts the filled 5f levels of plutonium too high and the empty ones too low, so the real gap may be much wider than r²SCAN's."], "caution": "Some of these results are doubtful; see the notes after them.", "values": {"magnetic_order": "antiferromagnetic", "kind_of_order_is_decided_in_this_method": true, "net_moment_μB_per_formula_unit": 0.0, "site_moments_μB": {"Co": [1.9, -1.9], "Pu": [4.45, -4.45], "S2": [0.04, -0.04]}, "with_spin_orbit": {"sizes_of_spin_moments_μB": {"Co": 1.9, "Pu": 4.23}}, "without_it_on_the_same_k_points": {"sizes_of_spin_moments_μB": {"Co": 1.9, "Pu": 4.45}}, "list_of_orders": [{"order": "the ground state's order (spins opposed in half of the Co–Co pairs at 2.71 Å, half of the Co–Pu pairs at 3.32 Å, all at 6.19 Å and none at 7.15 Å)", "energy_meV_per_magnetic_atom": -55}, {"order": "Co opposed to Pu (spins opposed in none of the Co–Co pairs at 2.71 Å, all of the Co–Pu pairs at 3.32 Å, all at 6.19 Å and all at 7.15 Å)", "energy_meV_per_magnetic_atom": -52}, {"order": "spins opposed in half of the Co–Co pairs at 2.71 Å, half of the Co–Pu pairs at 3.32 Å, all at 6.19 Å and all at 7.15 Å", "energy_meV_per_magnetic_atom": -46}, {"order": "spins opposed in all of the Co–Co pairs at 2.71 Å, all of the Co–Pu pairs at 3.32 Å, all at 6.19 Å and none at 7.15 Å", "energy_meV_per_magnetic_atom": -41}, {"order": "parallel spins", "energy_meV_per_magnetic_atom": 0}]}, "structure": {"cell": {"a": 8.779, "b": 4.002, "c": 9.102, "beta": 107.24}, "sites": [["Tl", "2e", 0.1929, 0.25, 0.2136], ["Co", "2e", 0.0857, 0.25, 0.5815], ["Pu", "2e", 0.6753, 0.25, 0.159], ["S", "2e", 0.1176, 0.25, 0.8486], ["S", "2e", 0.5425, 0.25, 0.8432], ["S", "2e", 0.8163, 0.25, 0.4742]], "relaxed_in": "r²SCAN", "starting_structure": "a calculated one from the Alexandria database"}, "ground_state": {"method": "r²SCAN", "program": "dft", "energy_above_hull_meV_per_atom": 55}, "notes_on_the_results": {"notes": ["By their coarse meshes of k-points, the list's energies can be several meV off.", "Spins are opposed in half of the Co–Co pairs at 2.67 Å and in half of the Co–Pu pairs at 3.32 Å. The spins form (110) layers 1.2 Å apart, three up and three down.", "This is the lowest state found from 26 collinear starts. The list's distances and energies, per Co or Pu atom, are from rougher runs with fewer k-points, on the structure to which parallel spins first relaxed. With the two compared states relaxed and with the full k-points, this state lies 47 meV per Co or Pu atom below parallel spins. The list leaves out further states, from −45 up.", "Parallel spins gain 15.2 meV per Co or Pu atom by a distortion that changes the crystal's symmetry, to which an opposed order led, and the comparison allows for that. Much of that gain may come from another filling of the f orbitals, and not from the atoms' moves.", "In its magnetic order, a distortion strains the crystal by up to 0.4% and shifts atoms by up to 0.02 Å, which is averaged out in the structure that is given. Before that averaging, Pu has 6 S at 2.71 to 2.78 Å."]}}